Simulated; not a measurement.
{"formula": "Fe2Te3S", "space_group": "Pm", "property": "magnetic ground state among collinear orders", "method": {"name": "r²SCAN", "program": "dft", "known_error": "On metals of V to Ni other than oxides and halides in our tests, it told rightly whether a magnet has a net moment or is an antiferromagnet in 82 of 96, made strong magnets' net moments 14% too large on average, and gave moments to 13 of 22 that have no magnetic order. Its competing phases and elements may have used any of our builds. Put on one zero, their energies agreed within 0.13 meV per atom in nine of ten, but about one magnetic run in fifty ended in another state."}, "notes": ["The moments are spins alone, and a site's is that within a sphere whose radius is about 0.4 of its atom's shortest bond.", "A label such as Fe1 counts that element's sites, in the structure's order.", "The values with spin–orbit coupling rest on a further run, with no atom moved and the spins started along c. All the others leave it out.", "The polarisation is averaged over about 0.1 eV.", "Moments that are too large can reverse the polarisation's sign, as they do in iron.", "In our tests r²SCAN made most magnetic metals' net moments too large, a few by over half. A weak moment can be several times too large, and even a large one may not be real.", "Without a U, r²SCAN can turn an insulating sulfide or selenide with moments into a metal, as r²SCAN did GaV₄S₈ in our tests, though most such metals had no gap in HSE06 either."], "caution": "Some of these results are doubtful; see the notes after them.", "structure": {"cell": {"a": 5.7, "b": 3.73, "c": 6.707, "beta": 100.08}, "sites": [["Fe", "1a", 0, 0, 0], ["Fe", "1b", 0.4491, 0.5, 0.4524], ["Te", "1a", 0.1831, 0, 0.6201], ["Te", "1a", 0.7548, 0, 0.3373], ["Te", "1b", 0.6866, 0.5, 0.8362], ["S", "1b", 0.2236, 0.5, 0.1362]], "relaxed_in": "r²SCAN", "starting_structure": "a calculated one from the Open Quantum Materials Database"}, "values": {"magnetic_order": "ferrimagnetic", "kind_of_order_is_decided_in_this_method": true, "net_moment_μB_per_formula_unit": 0.23, "magnetisation_T": 0.019, "site_moments_μB": {"Fe1": 3.25, "Fe2": -3.12, "S": 0.05}, "spin_polarisation_at_fermi_level_percent": 3, "with_spin_orbit": {"sizes_of_spin_moments_μB": {"Fe": {"from": 3.1, "to": 3.24}}, "net_spin_moment_μB_per_formula_unit": 0.28}, "without_it_on_the_same_k_points": {"sizes_of_spin_moments_μB": {"Fe": {"from": 3.11, "to": 3.25}}, "net_spin_moment_μB_per_formula_unit": 0.28}, "list_of_orders": [{"order": "the ground state's order (spins opposed in none of the Fe1–Fe1 pairs at 3.73 Å, all of the Fe1–Fe2 pairs at 4.06 Å, all at 4.77 Å, all at 5.09 Å and all at 5.18 Å)", "energy_meV_per_magnetic_atom": -129}, {"order": "spins opposed in none of the Fe1–Fe1 pairs at 3.73 Å, all of the Fe1–Fe2 pairs at 4.06 Å, none at 4.77 Å, all at 5.09 Å and none at 5.18 Å", "energy_meV_per_magnetic_atom": -75}, {"order": "spins opposed in none of the Fe1–Fe1 pairs at 3.73 Å, all of the Fe1–Fe2 pairs at 4.06 Å, none at 4.77 Å, none at 5.09 Å and all at 5.18 Å", "energy_meV_per_magnetic_atom": -59}, {"order": "spins opposed in all of the Fe1–Fe1 pairs at 3.73 Å, half of the Fe1–Fe2 pairs at 4.06 Å, half at 4.77 Å, half at 5.09 Å and half at 5.18 Å", "energy_meV_per_magnetic_atom": -24}, {"order": "parallel spins", "energy_meV_per_magnetic_atom": 0}]}, "ground_state": {"method": "r²SCAN", "program": "dft", "energy_above_hull_meV_per_atom": 127}, "notes_on_the_results": {"notes": ["By their coarse meshes of k-points, the list's energies can be several meV off.", "Spins are parallel out to 3.73 Å, and opposed in all of the Fe1–Fe2 pairs at 4.06 Å and in all at 4.77 Å.", "This is the lowest state found from 20 collinear starts. The list's distances and energies, per Fe, are from rougher runs with fewer k-points, on one structure close to the final one. With the two compared states relaxed and with the full k-points, this state lies 92 meV per Fe below parallel spins. The list leaves out further states, from −27 up."]}}